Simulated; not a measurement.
{"formula": "RbW2MoO8", "space_group": "P-3m1", "property": "refractive index and optical absorption", "method": {"name": "r²SCAN+U by independent particles, moved to HSE06's gap, without excitons, local fields, phonons or spin–orbit coupling", "program": "dft", "known_error": "We have no test on magnets, and in our tests on 54 other crystals with direct gaps over 1.2 eV, it missed the refractive index measured below the gap by 3% on average."}, "notes": ["In a magnet one shift for all transitions is crude, and those within an ion's own shell, which colour many such crystals, are missing. If p, d or f levels of W form a band edge, spin–orbit coupling mixes them, which can brighten a weak or forbidden transition, though not one that parity forbids, and can shrink the spread between polarisations.", "Spin–orbit coupling, which is left out, may change the gap and this spectrum.", "The onsets share the error of HSE06's gap. In our one test on a magnet of a 4d or 5d metal HSE06's gap was about 2 eV wider than the measured one, and in 44 magnetic insulators of 3d metals it missed by 0.7 eV on average.", "The remaining notes are on the crystal's structure and ground state.", "The gap in r²SCAN+U may be too narrow, but a U on Mo or W can also open a gap in a crystal that is really a metal.", "r²SCAN+U can choose the wrong magnetic order, or give one to a crystal that really has none."], "caution": "Some of these results are doubtful; see the notes after them.", "structure": {"cell": {"a": 5.846, "c": 7.503}, "sites": [["Rb", "1a", 0, 0, 0], ["W", "2d", "1/3", "2/3", 0.2582], ["Mo", "1b", 0, 0, 0.5], ["O", "2d", "1/3", "2/3", 0.0261], ["O", "6i", 0.1657, 0.8343, 0.3335]], "relaxed_in": "r²SCAN+U (U = 3 eV on W and 2.7 eV on Mo)", "starting_structure": "a calculated one from the Alexandria database"}, "values": {"refractive_index_at_long_wavelengths": 1.94, "electronic_permittivity": 3.75, "refractive_index_at_589_nm": 2.03, "refractive_index_at_589_nm_by_polarisation": {"across c": 2.04, "along c": 2.01}, "birefringence_at_long_wavelengths": 0.004, "birefringence_at_589_nm": 0.027, "abbe_number": 11, "onset_of_direct_absorption_at_1_per_μm_eV": 2.98, "onset_above_band_gap_eV": 0.24, "onset_of_direct_absorption_at_10_per_μm_eV": 3.25, "direct_absorption_at_589_nm_per_μm": 0, "efficiency_of_an_ideal_solar_cell_0.5_μm_thick_by_direct_absorption_percent": 4.2}, "ground_state": {"method": "r²SCAN+U", "program": "dft", "energy_above_hull_meV_per_atom": 19, "magnetic_order": "antiferromagnetic"}, "notes_on_the_results": {"notes": ["Every transition is moved down by 0.31 eV, which makes the least direct gap 2.93 eV, as in HSE06. The band gap in HSE06 is 2.74 eV, and without phonons nothing is absorbed between the two.", "The transition across r²SCAN+U's least direct gap is forbidden or nearly so: its Kane energy 2|p|²/m is under 0.01 eV. The first transition at that point whose mean Kane energy is 1 eV or more lies 2.40 eV higher.", "Some polarisation reaches 1 per μm at 2.95 eV, and at 3.23 eV all of them do, a spread of 0.29 eV.", "Up to 10 eV, the mean ε₂, smoothed by 0.1 eV, has peaks of 1.9 at 3.4 eV, 2.2 at 3.9 eV, 5.3 at 5.8 eV and 3.4 at 9.0 eV.", "Sunlight (AM1.5G) offers 3.7 mA/cm² above the band gap of 2.74 eV, of which a film 500 nm thick on a mirror, with no reflection at its front, absorbs 1.9 by direct transitions. With only the radiative loss of a perfect absorber with that gap, a film's efficiency would be 4.2%.", "The order of its spins splits polarisations that the given structure makes alike, so the spread of the onsets is unsure, and the birefringence may owe something to that order.", "HSE06 can hold up moments and open a false gap in a compound of a 4d or 5d metal that is really a metal, as many ruthenates and molybdates are."]}, "run_times": {"this_property": ["HSE06 single point with band energies (24 atoms, 16 k-points, bands at 4 k-points, spin-polarised): 43 s on 16 vCPUs (Intel Xeon).", "PBEsol+U single point (24 atoms, 9 k-points, spin-polarised): 17 s on 4 vCPUs (Intel Xeon).", "HSE06 single point (24 atoms, 16 k-points, spin-polarised): 35 s on 16 vCPUs (Intel Xeon).", "r²SCAN+U single point with independent-particle optics (24 atoms, 144 k-points, 217 bands, k·p interpolation between the k-points, spin-polarised): 2.8 min on 16 vCPUs (Intel Xeon).", "r²SCAN+U single point with independent-particle optics (24 atoms, 144 k-points, 1 k-point for the optics, 72 empty bands, spin-polarised): 63 s on 16 vCPUs (Intel Xeon).", "Together these used 83 vCPU-minutes."]}}